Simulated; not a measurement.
{"defect": "a vacancy of Si", "passivant": "H", "place": "3.4 Å into the Si from interface 1, the (001) interface of Si₀.₅Ge₀.₅ under Si", "stack": "Si₀.₅Ge₀.₅ on Si(001)", "series": ["H at one Si vacancy (at Si143, a vacancy of Si) in a stack of Si₀.₅Ge₀.₅ on Si(001), by the number of passivating atoms"], "model": "The clean cell has 240 atoms and is 12.2 × 12.2 Å in the plane. It repeats 17 Å of Si₀.₅Ge₀.₅ and 16 Å of Si, with no vacuum. The cell is a coherent (001) superlattice of 17 Å of Si₀.₅Ge₀.₅ and 16 Å of Si, with Si's r²SCAN lattice constant in the plane (a = 5.444 Å). The Si₀.₅Ge₀.₅ is compressed by 1.9%. The alloy is quasi-random, with nearly its mean composition in each plane, and its band edges are those of a small cell that was chosen to match larger random ones'. It was built from the ideal lattices, and r²SCAN relaxed its atoms and, with the alloy ordered, its period.", "method": "Plane-wave PAW DFT in our DFT code, with waves that fade out about a cutoff of 510 eV and end at 561, the one k-point (¼, ¼, ¼) and 0.01 eV of Gaussian smearing. The meta-GGA r²SCAN and the screened hybrid HSE06 each relaxed all the atoms, at a fixed lattice. The learned potential PET-MAD, which knows no charge, relaxed 64 starts of the bare defect and 44 with the passivant, and proposed their forms. Rough neutral single points, and then the relaxed states' orbitals, suggested which charges could be stable with the Fermi level between about -0.5 and 1.1 eV on HSE06's scale below. No charge past ±4 was tried, nor past ±2 in a cell that differs from the clean one only by an O atom or an added H. r²SCAN relaxed the likeliest forms, and any that were built by rule, with the charge +2, +1, 0, −1, −2, −3 or −4 when bare and +1, 0, −1, −2 or −3 with the passivant. In each charge that the bare defect or the passivated one held, it also relaxed any new form among the lowest two that another learned potential found from those forms and 32 or more distortions. For the bare and the passivated defect that search had two rounds, whose starts and forms are counted together, repeats included. The second had more and other distortions, and handed up to twice as many forms to r²SCAN. HSE06 relaxed the lowest of them, and further starts. Each charge's lowest state was then solved again with a free spin and a search for lower electronic states. A charge counts only if it stays at the defect, and its periodic images are removed by this study's own solution of Komsa and Pasquarello's model for layered dielectrics. The single points are only of the charges that HSE06 holds. So small a cell can't show a shallow level. A layer's band edges are calculated apart, in the same functional on a k-mesh, and lined up by the potential at its inner atoms. They are the bulk material's, and lack a thin layer's confinement, though a monolayer's are those of the lone sheet. A crystal's have r²SCAN's shift from spin–orbit coupling, which nothing else has, and a glass's lie in the tails of its bands. No energy has vibrations or temperature.", "known_errors": "Against 10 measured activation energies of H₂'s reaction with dangling bonds and of the H's loss, with zero-point terms, HSE06 was 0.35 eV off on average (16% of their size). That missed our marks, but beat predicting no change between like cases. The others' mean misses were: HISS 0.36 eV (17%), r²SCAN 0.39 eV (18%). At the Si and Ge of a channel, its barriers counted from H₂ in the gas were on average 0.33 eV too low (21%), and its energies to free an H atom 0.48 eV too high (18%). Some of the measured barriers count from H₂ dissolved in the oxide, which could move that first error by 0.1 eV (6%) either way. Those are all in Si, SiGe, SiC or SiO₂, and no other material's, passivant's or step's energy was checked. r²SCAN's anharmonic X–H stretches were on average 2.6% from 12 measured ones, some of them on free surfaces. That failed our check, as it did no better between like cases than predicting no change. Against 10 measured levels of dangling bonds at Si and SiC under SiO₂, HSE06 was 0.58 eV off on average (28% of the gap). That failed our check, as it did no better between like cases than predicting no change. On Si its +1/0 levels were on average 0.31 eV too low (28%), and its 0/−1 levels 0.13 eV too high (12%). On SiC those of a C adatom over a second-layer C, which may not be the measured centre, were 2.01 eV too high (62%). Against 46 measured levels of main-group defects in bulk crystals, placed in the middle of such stacks' channels, HSE06 gave a value for 43, and was 0.13 eV off on average (7% of the gap). That missed our marks, but beat predicting no change between like cases. Against 24 measured levels of transition metals placed likewise, HSE06 was 0.18 eV off on average (13% of the gap). That passed our check. Against 7 measured valence offsets of heterojunctions, HSE06 was 0.12 eV off on average (23% of their size). That missed our marks, but beat predicting no change between like cases. HSE06's isotropic hyperfine couplings were a median of 22% from 9 measured ones. That missed our marks, but beat predicting no change between like cases. This stack's HSE06 barrier for holes from Si₀.₅Ge₀.₅ into Si, as a mean over its interfaces, is 0.15 eV (42%) over one laboratory's measurement. A 4×4 k-mesh moved r²SCAN's formation energies of seven defects by up to 0.03 eV (about 1%) in a stack on Si that is 12 Å wide, and a Si vacancy's by 0.18 eV (about 5%) in one of 11 Å. The search for forms had one round unless the method says two, and it can miss a lower one, above all in a glass. After one round, a harder search put some charge over 0.1 eV lower in r²SCAN in 18 of 70 random defects, by 0.55 eV on average (19% of those formation energies) and up to 1.3. After two, a third round did so in 8 of 50 others, by 0.47 eV on average (23% of those formation energies) and up to 1.0. A state with fewer than two unpaired electrons had our DFT code's light search for lower electronic states, and its standard one lowered none of 180 such states. In 139 defects, VASP's r²SCAN levels on the same structures differed by 0.02 eV on average (0.8% of the first layer's HSE06 gap). In 73 cases drawn at random, a wider search from another seed found a passivated form over 0.1 eV lower in r²SCAN for 21, by up to 3.44 eV (74% of its binding energy). In 69 cases, VASP's r²SCAN binding energy on the same structures differed by 0.03 eV on average (0.5%).", "notes": ["The lone interstitial: In HSE06's charge +1 it brings the new bonds Si190–H241 and Si192–H241. In HSE06's charge −1 it brings the new bond Si183–H241.", "In HSE06 the conduction band of Si reaches into the gap of Si₀.₅Ge₀.₅, to 0.61 eV, so a level or a Fermi level over that lies in that band.", "At a level outside the gap of Si₀.₅Ge₀.₅, one of the two charges would in time give its carrier to those bands. It stays at the defect here, since this thin cell's gap is wider or its own atoms hold it.", "Bare: In HSE06's charge −1 a neighbouring Si has moved into the vacant site and left its own, which makes another defect. So a level between such a charge and another joins two different defects.", "With the passivant: In r²SCAN charge −1 has another spin than in HSE06."], "conventions": "Edges, levels and orbitals count from each functional's own valence edge of Si₀.₅Ge₀.₅, where that layer comes nearest to the bare defect, though a lone interstitial inside that layer counts from the edge at its own place. A built-in field makes that edge vary with depth, which moves any energy that changes the charge. A binding energy is what it takes to remove the passivant, and a reaction energy is negative where passivation gives energy off. An energy at an edge or at mid-gap has the Fermi level there in Si₀.₅Ge₀.₅, and each defect in its lowest held charge. Atoms keep their numbers in the clean stack, added ones follow those, and z runs across the layers. Each near atom is at its periodic image nearest the defect, so a bond may cross the cell's edge. An IAO charge is an atom's charge in our DFT code's intrinsic atomic orbitals.", "band_edges_eV": {"HSE06": {"Si₀.₅Ge₀.₅": {"valence": 0.0, "conduction": 0.73}, "Si": {"valence": -0.51, "conduction": 0.61}}, "HISS": {"Si₀.₅Ge₀.₅": {"valence": 0.0, "conduction": 0.98}, "Si": {"valence": -0.55, "conduction": 0.86}}, "TASK": {"Si₀.₅Ge₀.₅": {"valence": 0.0, "conduction": 0.72}, "Si": {"valence": -0.49, "conduction": 0.51}}, "r²SCAN": {"Si₀.₅Ge₀.₅": {"valence": 0.0, "conduction": 0.42}, "Si": {"valence": -0.48, "conduction": 0.28}}, "G₀W₀ from HSE06, in the bulk crystal, on HSE06's scale, with no like correction to the defect's levels": {"known_error": "G₀W₀'s edges aren't shown to be better than the hybrids'. It has no vertex terms or vibrations, its gap of Si is 1.41 eV, or 26% over the 1.12 measured at room temperature, and a start from r²SCAN made seven crystals' gaps 6 to 15% narrower.", "Si₀.₅Ge₀.₅": {"valence": -0.55, "conduction": 0.42}, "Si": {"valence": -1.06, "conduction": 0.35}}}, "binding_energy_eV": {"against a free H atom": {"with both in charge +1": {"HSE06": 3.09, "HISS": 3.19, "r²SCAN": 3.09}, "with both in charge 0": {"HSE06": 3.04, "HISS": 3.37, "r²SCAN": 3.1}, "with both in charge −1": {"HSE06": 3.01, "HISS": 3.15, "r²SCAN": 3.02}, "with both in charge −2": {"HSE06": 2.62, "HISS": 2.89, "r²SCAN": 2.7}, "at the valence edge": {"HSE06": 3.04, "HISS": 3.37, "r²SCAN": 3.1}, "at mid-gap": {"HSE06": 2.99, "HISS": 3.25, "r²SCAN": 2.97}, "at the conduction edge": {"HSE06": 2.62, "HISS": 2.89, "r²SCAN": 2.76}}, "against interstitial H, as found at one place 6.8 Å into the Si": {"at the valence edge, where HSE06 gives that the charge +1": {"HSE06": 2.16, "r²SCAN": 2.32}, "at mid-gap, where HSE06 gives that the charge −1": {"HSE06": 2.27, "r²SCAN": 2.12}, "at the conduction edge, where HSE06 gives that the charge −1": {"HSE06": 1.54, "r²SCAN": 1.71}}}, "reaction_energy_at_mid-gap_eV": {"exchanging atoms with H₂ molecules": {"HSE06": -0.72, "HISS": -0.98, "r²SCAN": -0.64}}, "effect on the gap of Si₀.₅Ge₀.₅": {"bare, it has a deep level in the gap; with the passivant, it has a deep level in the gap": ["HSE06", "HISS", "TASK", "r²SCAN"]}, "lowest_held_charges_as_the_Fermi_level_rises_through_that_gap": {"bare": {"HSE06": ["0", "−1", "−2"], "HISS": ["0", "−1", "−2"], "TASK": ["0", "−1", "−2"], "r²SCAN": ["0", "−1", "−2"]}, "passivated": {"HSE06": ["0", "−1"], "HISS": ["0", "−1", "−2"], "TASK": ["0", "−1", "−2"], "r²SCAN": ["0", "−1"]}}, "charge_transition_levels_eV": {"bare": {"+2/+1": {"HSE06": -0.41, "HISS": -0.34, "TASK": -0.49, "r²SCAN": -0.45}, "+1/0": {"HSE06": -0.31, "HISS": -0.04, "TASK": -0.38, "r²SCAN": -0.33}, "0/−1": {"HSE06": 0.23, "HISS": 0.37, "TASK": 0.09, "r²SCAN": 0.02}, "−1/−2": {"HSE06": 0.34, "HISS": 0.63, "TASK": 0.19, "r²SCAN": 0.16}}, "passivated": {"+1/0": {"HSE06": -0.26, "HISS": -0.21, "TASK": -0.37, "r²SCAN": -0.34}, "0/−1": {"HSE06": 0.26, "HISS": 0.59, "TASK": 0.18, "r²SCAN": 0.09}, "−1/−2": {"HSE06": 0.74, "HISS": 0.89, "TASK": 0.7, "r²SCAN": 0.48}}}, "agreement_of_the_functionals": {"spread_of_the_binding_energy_at_mid-gap": "0.28 eV, or 9% of HSE06's binding energy", "all_give_the_reaction_with_the_elements_one_sign": true}, "bare_at_mid-gap_in_HSE06": [{"charge": "−2", "net_spin_moment_mu_B": 0, "atoms": [{"atom": "Si158", "bonds_angstrom": {"Si147": 2.358, "Si168": 2.36, "Si162": 2.436, "Si138": 2.618}, "bond_angles_degrees": [101.0, 101.7, 107.0, 107.1, 107.6, 130.8], "iao_charge": -0.09, "iao_charge_in_the_clean_stack": 0.0}, {"atom": "Si138", "bonds_angstrom": {"Si158": 2.618, "Si123": 2.628, "Si128": 2.63, "Si153": 2.639}, "bond_angles_degrees": [84.7, 85.2, 94.7, 95.5, 178.7, 179.8], "iao_charge": 0.11, "iao_charge_in_the_clean_stack": 0.0}, {"atom": "Si133", "bonds_angstrom": {"Si126": 2.352, "Si122": 2.358, "Si150": 2.424}, "bond_angles_degrees": [100.1, 100.7, 108.2], "iao_charge": -0.11, "iao_charge_in_the_clean_stack": 0.0}, {"atom": "Si153", "bonds_angstrom": {"Si146": 2.358, "Si163": 2.361, "Si166": 2.425, "Si138": 2.639}, "bond_angles_degrees": [99.9, 101.3, 106.6, 107.9, 107.9, 131.5], "iao_charge": -0.1, "iao_charge_in_the_clean_stack": 0.0}, {"atom": "Si148", "bonds_angstrom": {"Si159": 2.355, "Si155": 2.358, "Si131": 2.425}, "bond_angles_degrees": [99.7, 100.5, 107.9], "iao_charge": -0.12, "iao_charge_in_the_clean_stack": 0.0}], "distances_across_the_defect_angstrom": {"Si158–Si138": 2.62, "Si138–Si153": 2.64, "Si138–Si133": 2.66, "Si133–Si153": 3.55, "Si158–Si133": 3.56, "Si158–Si153": 3.56}, "new_bonds_angstrom": {"Si138–Si153": 2.64, "Si138–Si158": 2.62}, "broken_bonds_angstrom": {"Si138–Si148": 2.67}, "largest_move_of_a_host_atom_angstrom": {"within 5 Å": 1.19, "beyond": 0.26}, "localised_orbitals": [{"eV": 0.17, "spin": "both", "filling": 1.0, "share_on_the_near_atoms": 0.53, "largest_shares": {"Si158": 0.11, "Si123": 0.11, "Si138": 0.05, "Si153": 0.05}}, {"eV": 0.22, "spin": "both", "filling": 1.0, "share_on_the_near_atoms": 0.5, "largest_shares": {"Si148": 0.1, "Si133": 0.1, "Si128": 0.07, "Si153": 0.07}}], "included_correction_for_periodic_images_eV": 0.17}], "passivated_in_HSE06": [{"charge": "+1", "net_spin_moment_mu_B": 0, "atoms": [{"atom": "H241", "bonds_angstrom": {"Si153": 1.486}, "iao_charge": -0.1}, {"atom": "Si158", "bonds_angstrom": {"Si147": 2.348, "Si168": 2.383, "Si162": 2.465}, "bond_angles_degrees": [100.0, 103.5, 108.6], "iao_charge": -0.02, "iao_charge_in_the_clean_stack": 0.0}, {"atom": "Si138", "bonds_angstrom": {"Si128": 2.345, "Si148": 2.381, "Si123": 2.459}, "bond_angles_degrees": [100.2, 103.0, 108.0], "iao_charge": -0.02, "iao_charge_in_the_clean_stack": 0.0}, {"atom": "Si133", "bonds_angstrom": {"Si126": 2.319, "Si122": 2.324, "Si150": 2.326}, "bond_angles_degrees": [112.9, 116.4, 116.9], "iao_charge": 0.13, "iao_charge_in_the_clean_stack": 0.0}, {"atom": "Si153", "bonds_angstrom": {"H241": 1.486, "Si146": 2.33, "Si166": 2.331, "Si163": 2.349}, "bond_angles_degrees": [104.9, 105.6, 110.3, 111.6, 111.9, 112.2], "iao_charge": 0.08, "iao_charge_in_the_clean_stack": 0.0}], "distances_across_the_defect_angstrom": {"Si158–Si138": 3.07, "Si158–Si133": 3.86, "Si138–Si133": 3.86, "Si138–Si153": 3.88, "Si158–Si153": 3.9, "Si133–Si153": 4.22}, "new_bonds_angstrom": {"Si153–H241": 1.49}, "largest_move_of_a_host_atom_angstrom": {"within 5 Å": 0.4, "beyond": 0.16}, "localised_orbitals": [{"eV": -0.04, "spin": "both", "filling": 0.0, "share_on_the_near_atoms": 0.58, "largest_shares": {"Si133": 0.32}}, {"eV": 0.29, "spin": "both", "filling": 0.0, "share_on_the_near_atoms": 0.63, "largest_shares": {"Si158": 0.18, "Si138": 0.17, "Si162": 0.06, "Si123": 0.06}}], "included_correction_for_periodic_images_eV": 0.03}, {"charge": "0", "net_spin_moment_mu_B": 1, "atoms": [{"atom": "H241", "bonds_angstrom": {"Si153": 1.488}, "iao_charge": -0.09}, {"atom": "Si158", "bonds_angstrom": {"Si147": 2.359, "Si168": 2.38, "Si162": 2.494}, "bond_angles_degrees": [98.8, 100.8, 108.3], "iao_charge": 0.0, "iao_charge_in_the_clean_stack": 0.0}, {"atom": "Si138", "bonds_angstrom": {"Si128": 2.356, "Si148": 2.379, "Si123": 2.49}, "bond_angles_degrees": [99.0, 100.6, 107.7], "iao_charge": 0.01, "iao_charge_in_the_clean_stack": 0.0}, {"atom": "Si133", "bonds_angstrom": {"Si150": 2.335, "Si126": 2.337, "Si122": 2.338}, "bond_angles_degrees": [108.0, 111.7, 112.2], "iao_charge": -0.06, "iao_charge_in_the_clean_stack": 0.0}, {"atom": "Si153", "bonds_angstrom": {"H241": 1.488, "Si146": 2.33, "Si166": 2.331, "Si163": 2.345}, "bond_angles_degrees": [105.1, 105.3, 109.9, 111.7, 112.0, 112.3], "iao_charge": 0.08, "iao_charge_in_the_clean_stack": 0.0}], "distances_across_the_defect_angstrom": {"Si158–Si138": 2.9, "Si158–Si133": 3.66, "Si138–Si133": 3.68, "Si138–Si153": 3.84, "Si158–Si153": 3.86, "Si133–Si153": 4.07}, "new_bonds_angstrom": {"Si153–H241": 1.49}, "largest_move_of_a_host_atom_angstrom": {"within 5 Å": 0.48, "beyond": 0.2}, "hirshfeld_spins": {"Si133": 0.45}, "hyperfine_couplings_MHz": [{"atom": "Si133", "isotope": "Si-29", "isotropic": -283.0, "principal_values": [-401.2, -224.2, -223.6]}, {"atom": "Si112", "isotope": "Si-29", "isotropic": -27.4, "principal_values": [-37.5, -22.8, -22.0]}, {"atom": "Si138", "isotope": "Si-29", "isotropic": -27.4, "principal_values": [-31.3, -26.3, -24.5]}, {"atom": "Si158", "isotope": "Si-29", "isotropic": -23.8, "principal_values": [-26.5, -23.4, -21.6]}], "localised_orbitals": [{"eV": 0.58, "spin": "down", "filling": 0.0, "share_on_the_near_atoms": 0.61, "largest_shares": {"Si133": 0.21, "Si138": 0.09, "Si158": 0.06, "Si150": 0.03}}, {"eV": 0.58, "spin": "up", "filling": 0.0, "share_on_the_near_atoms": 0.6, "largest_shares": {"Si158": 0.16, "Si138": 0.16, "Si162": 0.06, "Si123": 0.06}}, {"eV": 0.61, "spin": "down", "filling": 0.0, "share_on_the_near_atoms": 0.61, "largest_shares": {"Si158": 0.13, "Si133": 0.12, "Si138": 0.1, "Si123": 0.05}}], "included_correction_for_periodic_images_eV": 0.0}, {"charge": "−1", "net_spin_moment_mu_B": 0, "atoms": [{"atom": "H241", "bonds_angstrom": {"Si153": 1.489}, "iao_charge": -0.09}, {"atom": "Si158", "bonds_angstrom": {"Si147": 2.385, "Si168": 2.518, "Si162": 2.518}, "bond_angles_degrees": [91.4, 98.2, 98.2], "iao_charge": 0.07, "iao_charge_in_the_clean_stack": 0.0}, {"atom": "Si138", "bonds_angstrom": {"Si148": 2.348, "Si128": 2.356, "Si123": 2.448}, "bond_angles_degrees": [99.6, 100.4, 108.1], "iao_charge": -0.1, "iao_charge_in_the_clean_stack": 0.0}, {"atom": "Si133", "bonds_angstrom": {"Si150": 2.346, "Si122": 2.361, "Si126": 2.442}, "bond_angles_degrees": [99.4, 101.2, 108.5], "iao_charge": -0.12, "iao_charge_in_the_clean_stack": 0.0}, {"atom": "Si153", "bonds_angstrom": {"H241": 1.489, "Si146": 2.326, "Si163": 2.337, "Si166": 2.339}, "bond_angles_degrees": [103.8, 107.4, 107.9, 111.9, 112.3, 113.0], "iao_charge": 0.09, "iao_charge_in_the_clean_stack": 0.0}], "distances_across_the_defect_angstrom": {"Si158–Si138": 2.84, "Si158–Si133": 2.86, "Si138–Si133": 3.57, "Si158–Si153": 3.71, "Si138–Si153": 3.88, "Si133–Si153": 3.9}, "new_bonds_angstrom": {"Si153–H241": 1.49}, "largest_move_of_a_host_atom_angstrom": {"within 5 Å": 0.74, "beyond": 0.2}, "localised_orbitals": [{"eV": 0.0, "spin": "both", "filling": 1.0, "share_on_the_near_atoms": 0.57, "largest_shares": {"Si133": 0.13, "Si138": 0.12, "Si168": 0.06, "Si162": 0.05}}, {"eV": 0.92, "spin": "both", "filling": 0.0, "share_on_the_near_atoms": 0.54, "largest_shares": {"Si158": 0.13, "Si138": 0.07, "Si133": 0.07, "Si162": 0.05}}], "included_correction_for_periodic_images_eV": 0.04, "near_atoms_angstrom": {"H241": [-0.11, 0.49, 0.25], "Si153": [-0.47, 1.59, 1.18], "Si158": [0.68, -1.86, 0.47], "Si133": [-1.42, -1.22, -1.35], "Si138": [1.96, -0.08, -1.34], "Si166": [-2.28, 0.86, 2.46], "Si146": [-1.05, 3.34, -0.24], "Si126": [-2.08, 0.65, -2.78], "Si163": [1.41, 2.1, 2.47], "Si123": [1.37, 1.8, -2.78], "Si162": [-0.95, -2.68, 2.21], "Si168": [2.48, -1.55, 2.22], "Si150": [-3.48, -1.64, -0.29], "Si148": [3.85, 0.81, -0.28], "Si136": [-2.81, 2.58, -1.6], "Si156": [-4.07, 0.2, 1.07], "Si147": [1.38, -3.98, -0.36], "Si122": [-1.06, -2.92, -2.96], "Si128": [2.68, -1.64, -2.95]}}, {"charge": "−2", "net_spin_moment_mu_B": 1, "atoms": [{"atom": "H241", "bonds_angstrom": {"Si153": 1.491}, "iao_charge": -0.06}, {"atom": "Si158", "bonds_angstrom": {"Si147": 2.365, "Si168": 2.38, "Si162": 2.435}, "bond_angles_degrees": [99.3, 100.1, 104.4], "iao_charge": -0.08, "iao_charge_in_the_clean_stack": 0.0}, {"atom": "Si138", "bonds_angstrom": {"Si128": 2.36, "Si148": 2.373, "Si123": 2.432}, "bond_angles_degrees": [99.8, 100.4, 104.2], "iao_charge": -0.09, "iao_charge_in_the_clean_stack": 0.0}, {"atom": "Si133", "bonds_angstrom": {"Si122": 2.354, "Si150": 2.362, "Si126": 2.365}, "bond_angles_degrees": [100.0, 102.9, 103.2], "iao_charge": -0.26, "iao_charge_in_the_clean_stack": 0.0}, {"atom": "Si153", "bonds_angstrom": {"H241": 1.491, "Si146": 2.336, "Si166": 2.338, "Si163": 2.341}, "bond_angles_degrees": [105.6, 105.7, 109.6, 111.4, 112.0, 112.1], "iao_charge": 0.09, "iao_charge_in_the_clean_stack": 0.0}], "distances_across_the_defect_angstrom": {"Si158–Si138": 3.04, "Si158–Si133": 3.32, "Si138–Si133": 3.38, "Si138–Si153": 3.75, "Si158–Si153": 3.76, "Si133–Si153": 3.8}, "new_bonds_angstrom": {"Si153–H241": 1.49}, "largest_move_of_a_host_atom_angstrom": {"within 5 Å": 0.42, "beyond": 0.13}, "hirshfeld_spins": {"Si158": 0.21, "Si138": 0.21, "Si162": 0.06, "Si123": 0.06}, "hyperfine_couplings_MHz": [{"atom": "Si158", "isotope": "Si-29", "isotropic": -499.8, "principal_values": [-540.1, -482.5, -476.9]}, {"atom": "Si138", "isotope": "Si-29", "isotropic": -452.0, "principal_values": [-492.5, -434.2, -429.2]}, {"atom": "Si123", "isotope": "Si-29", "isotropic": -77.2, "principal_values": [-88.7, -73.1, -69.7]}, {"atom": "Si162", "isotope": "Si-29", "isotropic": -73.3, "principal_values": [-85.3, -68.9, -65.7]}], "localised_orbitals": [{"eV": 0.42, "spin": "up", "filling": 1.0, "share_on_the_near_atoms": 0.63, "largest_shares": {"Si133": 0.24, "Si138": 0.07, "Si150": 0.05, "Si148": 0.04}}, {"eV": 0.49, "spin": "down", "filling": 1.0, "share_on_the_near_atoms": 0.64, "largest_shares": {"Si133": 0.24, "Si138": 0.06, "Si158": 0.06, "Si150": 0.04}}, {"eV": 0.52, "spin": "up", "filling": 1.0, "share_on_the_near_atoms": 0.62, "largest_shares": {"Si158": 0.17, "Si138": 0.14, "Si123": 0.06, "Si162": 0.06}}], "included_correction_for_periodic_images_eV": 0.16}], "hydrogen's_vibrations_in_r²SCAN": {"charge": "−1", "stretches_with_only_that_bond's_atoms_moving_per_cm": [{"bond": "Si153–H241", "length_angstrom": 1.483, "with_H": {"harmonic": 2166, "anharmonic_fundamental": 2067}, "with_D": {"harmonic": 1558, "anharmonic_fundamental": 1508}}], "harmonic_modes_of_its_H_with_all_other_atoms_held_per_cm": [538, 539, 2132], "their_zero_point_energy_eV": {"H": 0.199, "D": 0.141}}, "higher_forms_with_the_passivant": {"charge +1": {"r²SCAN": [{"eV_higher": 0.04, "net_spin_moment_mu_B": 0, "new_bonds_angstrom": {"Si158–H241": 1.48}}, {"eV_higher": 0.09, "net_spin_moment_mu_B": 0, "new_bonds_angstrom": {"Si138–H241": 1.48}}]}, "charge 0": {"r²SCAN": [{"eV_higher": 0.04, "net_spin_moment_mu_B": 1, "new_bonds_angstrom": {"Si153–H241": 1.48}}, {"eV_higher": 0.09, "net_spin_moment_mu_B": 1, "new_bonds_angstrom": {"Si133–H241": 1.48}}]}, "charge −1": {"HSE06": [{"eV_higher": 0.06, "net_spin_moment_mu_B": 2, "new_bonds_angstrom": {"Si153–H241": 1.49}}], "r²SCAN": [{"eV_higher": 0.01, "net_spin_moment_mu_B": 0, "new_bonds_angstrom": {"Si153–H241": 1.48}}, {"eV_higher": 0.06, "net_spin_moment_mu_B": 0, "new_bonds_angstrom": {"Si158–H241": 1.48}}]}, "charge −2": {"r²SCAN": [{"eV_higher": 0.03, "net_spin_moment_mu_B": 1, "new_bonds_angstrom": {"Si138–H241": 1.49}}]}}, "charges_tried_and_not_held_with_the_passivant": {"HSE06": {"−3": "an electron lay in the stack's own empty states, wholly or in part"}, "r²SCAN": {"−3": "an electron lay in the stack's own empty states, wholly or in part"}}, "run_times": ["r²SCAN relaxation in our DFT code, 40 runs (239 to 240 atoms): 43 to 2,230 s each on 16 vCPUs (AMD EPYC, AMD EPYC 9755, Intel Xeon, Intel Xeon 6975P-C).", "search of the defect's forms with the learned potential PET-MAD, 6 runs (239 to 241 atoms): 179 to 340 s each on 16 vCPUs (AMD EPYC, Intel Xeon).", "r²SCAN single point with a search for lower states in our DFT code, 6 runs (239 to 240 atoms): 144 to 805 s each on 16 vCPUs (AMD EPYC, AMD EPYC 9755, Intel Xeon).", "r²SCAN rough single points on the proposed forms in our DFT code, 17 runs (239 to 241 atoms): 63 to 629 s each on 16 vCPUs (AMD EPYC, AMD EPYC 9755, Intel Xeon, Intel Xeon 6975P-C, Intel Xeon Platinum 8488C).", "relaxations with a learned potential, and not DFT, 25 runs (239 to 241 atoms): 4 to 15 s each on one shared H100.", "r²SCAN relaxation in our DFT code, 100 runs (239 to 241 atoms): 10 to 59 s each on one H100.", "HSE06 relaxation in our DFT code (240 atoms): 14 s on one H200.", "HSE06 single point with a search for lower states in our DFT code (240 atoms): 37 s on one H200.", "HSE06 relaxation in our DFT code, 23 runs (239 to 241 atoms): 16 to 39 s each on one H100.", "HSE06 single point with a search for lower states in our DFT code, 13 runs (239 to 241 atoms): 41 to 106 s each on one H100.", "HISS single point with a search for lower states in our DFT code, 10 runs (239 to 240 atoms): 56 to 103 s each on one H100.", "TASK single point with a search for lower states in our DFT code, 9 runs (239 to 240 atoms): 15 to 24 s each on one H100.", "TASK single point with a search for lower states in our DFT code (240 atoms): 131 s on 16 vCPUs (AMD EPYC).", "r²SCAN single point with a search for lower states in our DFT code, 8 runs (240 to 241 atoms): 12 to 56 s each on one H100.", "r²SCAN displacements of hydrogen in our DFT code (240 atoms): 1,685 s on 16 vCPUs (Intel Xeon 6975P-C)."]}